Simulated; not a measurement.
{"formula": "SrCaZnSbAs", "space_group": "Cmc2_1", "property": "electronic permittivity and Born charges", "method": {"name": "HSE06 perturbation theory, with the ions held, on the structure from r²SCAN+rVV10", "program": "dft", "known_error": "In our tests of HSE06 on 19 crystals without moments, the electronic permittivity was typically 2% from the measured one, and at worst 35% too low."}, "notes": ["The structure's stability wasn't tested in HSE06.", "The values leave out spin–orbit coupling.", "The remaining notes are on the crystal's structure and ground state.", "Without spin–orbit coupling, a narrow gap in r²SCAN+rVV10 of a compound of Sb, Te, Hg or Tl can be too wide as well as too narrow."], "caution": "Some of these results are doubtful; see the notes after them.", "structure": {"cell": {"a": 4.392, "b": 16.537, "c": 7.512}, "sites": [["Sr", "4a", 0, 0.2175, 0], ["Ca", "4a", 0, 0.0285, 0.3551], ["Zn", "4a", 0, 0.4101, 0.1962], ["Sb", "4a", 0, 0.4305, 0.5681], ["As", "4a", 0, 0.1596, 0.609]], "relaxed_in": "r²SCAN+rVV10", "starting_structure": "a calculated one from the Open Quantum Materials Database"}, "values": {"electronic_permittivity": null, "refractive_index": null, "principal_refractive_indices": null, "birefringence": null, "reflectance_below_the_gap": null, "electronic_polarisability_Å3_per_formula_unit": null, "electronic_permittivity_tensor": null, "born_charges_e": null}, "ground_state": {"method": "r²SCAN+rVV10", "program": "dft", "energy_above_hull_meV_per_atom": 21, "magnetic_order": "none"}, "notes_on_the_results": {"notes": ["The numbers that follow are only as calculated, and are too unsure to count as results. The response to a field didn't converge with the k-points of our usual mesh, and no finer one was run. The DFT code puts the error of ε∞ at 1.1.", "Electronic permittivity ε∞, with the ions held: 9.60 along a, 9.37 along b and 9.82 along c, with a mean of 9.60. Well below the gap and above the vibrations, the mean gives a refractive index of 3.098, and the birefringence is 0.072.", "Born charges in e, as means over directions: Sr +2.46 (principal values +1.71, +2.13 and +3.54), Ca +1.94 (principal values +1.21, +2.20 and +2.42), Zn +1.73 (principal values +1.31, +1.79 and +2.11), Sb −2.98 (principal values −3.43, −2.90 and −2.62), As −3.16 (principal values −3.55, −3.22 and −2.70).", "Where the gap without exact exchange is narrow or closed, as it is here, HSE06's electronic permittivity can be far off."]}, "run_times": {"this_property": ["HSE06 single point (10 atoms, 36 k-points): 29 s on 16 vCPUs (Intel Xeon).", "HSE06 DFPT permittivity and Born charges with their ground state (10 atoms, 36 k-points, 240-point k-mesh for the field's response in a reduced basis, 12-point k-mesh for the exact exchange in that response): 39 min on 32 vCPUs (Intel Xeon).", "Together these used 21 vCPU-hours."]}}